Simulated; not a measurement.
{"formula": "PbTeO3", "space_group": "P4_1", "property": "band gap under pressure", "method": {"name": "r²SCAN, from cells of slightly less and more volume with the shape and atoms relaxed, at 0 K", "program": "dft", "known_error": "In our tests of r²SCAN on nine mostly stiff crystals without moments, the gap's dE/d ln V was on average 1.0 eV from the measured one and its dE/dP 7 meV per GPa, though a soft crystal's error per GPa can be many times that."}, "notes": ["The slopes leave out spin–orbit coupling, which can change them.", "The remaining notes are on the crystal's structure and ground state.", "The gap in r²SCAN is typically 20 to 30% too narrow, by our tests.", "With spin–orbit coupling a gap in r²SCAN is usually too narrow, so it needn't be nearer the real one than the gap without."], "structure": {"cell": {"a": 5.363, "c": 11.998}, "sites": [["Pb", "4a", 0.2442, 0.2441, 0], ["Te", "4a", 0.2497, 0.2562, 0.4913], ["O", "4a", 0.018, 0.6143, 0.3387], ["O", "4a", 0.0634, 0.8801, 0.9521], ["O", "4a", 0.1215, 0.4773, 0.5976]], "relaxed_in": "r²SCAN", "starting_structure": "a calculated one from the Materials Project"}, "values": {"gap_slope_with_pressure_meV_per_GPa": -56.8, "gap_slope_with_log_volume_eV": 2.03, "least_direct_gap_slope_with_log_volume_eV": 2.32, "hydrostatic_bulk_modulus_GPa": 35.8}, "ground_state": {"method": "r²SCAN", "program": "dft", "energy_above_hull_meV_per_atom": 0, "band_gap_eV": 3.18, "band_gap_with_spin_orbit_eV": 2.99, "magnetic_order": "none"}, "notes_on_the_results": {"notes": ["With 2% less and more volume (steps of 0.02 in ln V), and the shape and atoms relaxed, the pressure changes by +0.78 and −0.65 GPa, which is a bulk modulus of 35.8 GPa. Each 1% of volume changes a by 0.33% and c by 0.34%.", "The r²SCAN gap changes by −41 meV when squeezed and by +40 meV when stretched, so dE/d ln V is 2.03 eV and dE/dP is −56.8 meV per GPa.", "The least direct gap changes by −45 meV when squeezed and by +48 meV when stretched, so its dE/d ln V is 2.32 eV and its dE/dP is −64.7 meV per GPa."]}, "run_times": {"this_property": ["r²SCAN relaxation in a fixed cell, 7 runs (20 atoms, 128 k-points): from 25 s (3 steps) to 48 s (7 steps) on 16 vCPUs (AMD EPYC), summing to 4.0 min.", "r²SCAN single point with band energies, 3 runs (20 atoms, 36 k-points, bands at 18 k-points): 29 to 31 s each on 4 vCPUs (AMD EPYC), summing to 90 s.", "Together these used 70 vCPU-minutes."]}}